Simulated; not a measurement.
{"formula": "LiInNb3Cl9", "space_group": "P-1", "property": "surface energy and band edges", "of": {"face": "(0 0 1)", "termination": "In, with Cl at 0.43 Å beneath it as cut"}, "method": {"name": "r²SCAN on a slab, with HSE06 for the band edges that are marked so", "program": "dft", "known_error": "In our tests on ten faces, ionisation energies were on average 0.4 eV off in HSE06 and 0.8 in r²SCAN, and up to 1.1 and 1.7 too low (MgO), and seven faces' affinities 0.3 and 0.4 eV off on average, and up to 0.9 and 1.2; the surface energy is untested."}, "notes": ["The cut parts a slightly buckled plane of atoms, and a face that ends in the whole plane can have very different values.", "The cut breaks 13.9 In–Cl (3.19 to 3.64 Å) and 2.3 Nb–Cl (2.65 Å) bonds per nm², for the two new faces together.", "The slab is bare and stoichiometric. A learned potential (PET-OMat) chose its cut and starting positions, from which r²SCAN relaxed it, with its middle held. A reconstruction may have been missed."], "values": {"surface_energy_J_per_m2": 0.21, "ionisation_energy_eV": 5.08, "electron_affinity_eV": 4.06, "ionisation_energy_hse06_eV": 5.18, "electron_affinity_hse06_eV": 3.79, "gap_at_face_eV": 1.02, "tensile_surface_stress_averaged_over_directions_N_per_m": -0.2, "outer_atoms_move_out_from_slab_middle_A": {"In": -0.49}}, "structure": {"cell": {"a": 9.288, "b": 9.338, "c": 9.357, "alpha": 119.19, "beta": 104.94, "gamma": 96.86}, "sites": [["Li", "2i", 0.1154, 0.0471, 0.1886], ["In", "2i", 0.1518, 0.7305, 0.5069], ["Nb", "2i", 0.3577, 0.2986, 0.9801], ["Nb", "2i", 0.3592, 0.4273, 0.752], ["Nb", "2i", 0.3673, 0.6554, 0.1079], ["Cl", "2i", 0.1688, 0.0363, 0.9458], ["Cl", "2i", 0.1662, 0.1733, 0.6809], ["Cl", "2i", 0.1679, 0.3343, 0.4369], ["Cl", "2i", 0.1763, 0.4443, 0.1016], ["Cl", "2i", 0.177, 0.5977, 0.8326], ["Cl", "2i", 0.1982, 0.8463, 0.2484], ["Cl", "2i", 0.488, 0.0792, 0.8495], ["Cl", "2i", 0.4908, 0.2341, 0.5814], ["Cl", "2i", 0.4987, 0.3484, 0.2692]], "relaxed_in": "r²SCAN", "starting_structure": "a calculated one from the Materials Project", "slab": {"atoms": 84, "thickness_A": 22.8, "surface_cell": {"a": 9.29, "b": 9.34, "gamma": 96.9}}}, "ground_state": {"method": "r²SCAN", "program": "dft", "energy_above_hull_meV_per_atom": 0, "magnetic_order": "none"}, "notes_on_the_results": {"notes": ["Another cut of this face gives 0.14 J/m².", "The remaining notes are on the crystal's structure and ground state.", "At its size, the gap in r²SCAN is typically 20 to 40% too narrow, by our tests, and can be under half the real one."]}, "run_times": {"this_property": ["The learned potential PET-OMat, first guess at the structure, which DFT may not use (28 atoms): 8 s on 4 vCPUs (Intel Xeon).", "The learned potential PET-OMat, screening and relaxations of candidate slabs, 4 runs: from 2.0 min (at most 128 atoms, 1 face) to 7.4 min (at most 200 atoms, 3 faces) on 16 vCPUs (AMD EPYC), summing to 19 min.", "r²SCAN relaxation in a fixed cell, 8 runs (4 k-points, cell with vacuum): from 26 s (56 atoms, 5 steps) to 82 s (84 atoms, 6 steps) on 16 vCPUs (Intel Xeon), summing to 8.0 min.", "r²SCAN single point, 15 runs: from 10 s (56 atoms, 4 k-points, cell with vacuum) to 1.8 min (84 atoms, 9 k-points, cell with vacuum) on 16 vCPUs, summing to 9.8 min.", "r²SCAN single point with band energies, 6 runs: from 5 s (28 atoms, 3×3×3 k-mesh, bands at 1 k-point) to 2.2 min (84 atoms, 9 k-points, bands at 14 k-points, cell with vacuum) on 16 vCPUs, summing to 6.0 min.", "HSE06 single point with band energies (28 atoms, 18 k-points, bands at 1 k-point): 51 s on 32 vCPUs (Intel Xeon).", "HSE06 single point, 4 runs (56 atoms, 4 k-points, cell with vacuum): 47 s to 2.2 min each on 16 vCPUs, summing to 5.7 min.", "Together these used 13 vCPU-hours.", "These runs were for 4 cuts of its faces together."]}}